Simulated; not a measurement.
{"formula": "Ag3Ga3SiSe8", "space_group": "P-4", "property": "band gap under pressure", "method": {"name": "r²SCAN+rVV10, from cells of slightly less and more volume with the shape and atoms relaxed, at 0 K", "program": "dft", "known_error": "In our tests of r²SCAN on nine mostly stiff crystals without moments, the gap's dE/d ln V was on average 1.0 eV from the measured one and its dE/dP 7 meV per GPa, though a soft crystal's error per GPa can be many times that."}, "notes": ["The remaining notes are on the crystal's structure and ground state.", "r²SCAN+rVV10 puts Cu's and Ag's filled d levels too high, so such a compound's gap is typically 0.6 to 1.1 eV too narrow, and can close."], "values": {"gap_slope_with_pressure_meV_per_GPa": 54.3, "gap_slope_with_log_volume_eV": -2.75, "least_direct_gap_slope_with_log_volume_eV": -3.12, "hydrostatic_bulk_modulus_GPa": 50.5}, "structure": {"cell": {"a": 5.967, "c": 10.415}, "sites": [["Ag", "1a", 0, 0, 0], ["Ag", "2g", 0, 0.5, 0.2648], ["Ga", "1c", 0.5, 0.5, 0], ["Ga", "2g", 0, 0.5, 0.7375], ["Si", "1b", 0, 0, 0.5], ["Se", "4h", 0.2226, 0.2548, 0.6032], ["Se", "4h", 0.2504, 0.7192, 0.8683]], "relaxed_in": "r²SCAN+rVV10", "starting_structure": "a guess, made by putting other elements into another crystal's structure, and relaxing or resizing it with learned potentials"}, "ground_state": {"method": "r²SCAN+rVV10", "program": "dft", "energy_above_hull_meV_per_atom": 3, "band_gap_eV": 1.5, "magnetic_order": "none"}, "notes_on_the_results": {"notes": ["With 2% less and more volume (steps of 0.02 in ln V), and the shape and atoms relaxed, the pressure changes by +1.06 and −0.96 GPa, which is a bulk modulus of 50.5 GPa. Each 1% of volume changes a by 0.31% and c by 0.38%.", "The r²SCAN+rVV10 gap changes by +55 meV when squeezed and by −54 meV when stretched, so dE/d ln V is −2.75 eV and dE/dP is 54.3 meV per GPa.", "The least direct gap changes by +64 meV when squeezed and by −61 meV when stretched, so its dE/d ln V is −3.12 eV and its dE/dP is 61.8 meV per GPa."]}, "run_times": {"this_property": ["r²SCAN+rVV10 relaxation in a fixed cell, 7 runs (15 atoms, 100 k-points): from 15 s (1 step) to 32 s (5 steps) on 16 vCPUs (AMD EPYC), summing to 2.4 min.", "r²SCAN+rVV10 single point with band energies, 3 runs (15 atoms, 36 k-points, bands at 53 k-points): 13 to 18 s each on 16 vCPUs (AMD EPYC), summing to 44 s.", "Together these used 50 vCPU-minutes."]}}